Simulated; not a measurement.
{"formula": "ZnS", "space_group": "P6_3mc", "property": "core-level binding energy in X-ray photoemission", "of": {"line": "S 2p3/2"}, "method": {"name": "HSE06 without the valence electrons' spin–orbit coupling, with a core electron taken out of one atom in a supercell of 144 atoms, and the valence electrons relaxed (ΔSCF)", "program": "dft", "known_error": "In our tests without moments, this calculation in HSE06 missed 25 measured lines of B to Ti by 0.45 eV on average, mostly on the low side."}, "notes": ["The hole leaves the supercell charged. The DFT code adds 0.18 eV for its periodic images, with the electrons' permittivity of 5.4 that it gives in r²SCAN.", "Counted from the valence band's top, an energy tells as much of that top as of the atom's charge, and a spectrum that is counted from the Fermi level would lie higher.", "The sites of S are numbered as the structure lists them, and a value without a site is the mean over its atoms.", "The energies are the calculation's own, with no measured line to set their scale. In the supercell, the DFT code's search for a lower state of the electrons was off. Satellites, vibrations and surfaces are left out.", "The remaining notes are on the crystal's structure and ground state.", "The gap in r²SCAN is typically 20 to 30% too narrow, by our tests."], "values": {"binding_energy_from_the_valence_band_top_eV": 160.34, "binding_energy_from_the_valence_band_top_by_site_eV": {"S1": 160.35, "S2": 160.35, "S3": 160.34, "S4": 160.33}, "counted_from": "the valence band's top"}, "structure": {"cell": {"a": 3.81, "c": 24.913}, "sites": [["Zn", "2a", 0, 0, 0], ["Zn", "2b", "1/3", "2/3", 0.1249], ["Zn", "2b", "1/3", "2/3", 0.3751], ["Zn", "2b", "1/3", "2/3", 0.75], ["S", "2a", 0, 0, 0.0937], ["S", "2b", "1/3", "2/3", 0.2186], ["S", "2b", "1/3", "2/3", 0.4688], ["S", "2b", "1/3", "2/3", 0.8438]], "relaxed_in": "r²SCAN", "starting_structure": "a measured one from the Crystallography Open Database"}, "ground_state": {"method": "r²SCAN", "program": "dft", "energy_above_hull_meV_per_atom": 0, "magnetic_order": "none"}, "notes_on_the_results": {"notes": ["The same calculation in plain r²SCAN gives a mean of 162.86 eV. Part of that difference is the core's own, and alike in all of the element's crystals."]}, "run_times": {"this_property": ["HSE06 single point (16 atoms, 36 k-points): 41 s on 16 vCPUs (AMD EPYC).", "r²SCAN DFPT permittivity and Born charges with their ground state (16 atoms, 128 k-points, further k-points of its own for the field's response): 30 s on 16 vCPUs (AMD EPYC).", "pydefect, image-charge correction: 2 s on 4 vCPUs (Intel Xeon).", "HSE06 ΔSCF core-level binding energy from a ground state and a spin-polarised core-hole run, 4 runs (144 atoms, 4 k-points): 1.7 to 2.6 h each on 32 vCPUs (Intel Xeon), summing to 8.4 h.", "r²SCAN single point (16 atoms, 36 k-points): 9 s on 4 vCPUs (AMD EPYC).", "r²SCAN ΔSCF core-level binding energy from a ground state and a spin-polarised core-hole run, 4 runs (144 atoms, 4 k-points): 4.2 to 4.9 min each on 16 vCPUs (AMD EPYC), summing to 18 min.", "Together these used 274 vCPU-hours."]}}